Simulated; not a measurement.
{"formula": "Pd4PtCu7", "space_group": "P-3m1", "property": "relaxed structure and formation energy", "method": {"name": "r²SCAN", "program": "dft", "known_error": "On alloys and other crystals with few anions or none in our tests, it missed measured formation enthalpies by 0.05 eV per atom and volumes by 1.5% on average. Its competing phases and elements may have used any of our builds. Put on one zero, their energies agreed within 0.13 meV per atom in nine of ten, but about one magnetic run in fifty ended in another state."}, "notes": ["A learned potential took the relaxation's first steps, and DFT finished it. No distortion of lower symmetry was looked for, except any that an order of spins or orbitals brings, so the crystal may be unstable against one.", "The values with spin–orbit coupling rest on a further run, with no atom moved. All the others leave it out.", "The hull is built from a list of measured and predicted phases of these elements, in the same method. Most of those were relaxed by a learned potential and then loosely by DFT, which in a few left the potential's cell as it was.", "In our tests the cohesive energies of 22 transition metals missed by 0.4 eV per atom on average, and a compound carries its elements' errors in proportion.", "The states at the Fermi level are averaged over about 0.1 eV.", "A label such as Pd1 counts that element's sites, in the structure's order.", "The formation energy is relative to fcc Pd (ferromagnetic in r²SCAN, unlike the real metal; the moments lower that metal by about 10 meV per Pd atom), fcc Pt and fcc Cu.", "Our list of phases has no other structure of this formula, so none was compared."], "values": {"formation_energy_eV_per_atom": -0.079, "energy_above_hull_meV_per_atom": 56, "cohesive_energy_eV_per_atom": 4.19, "band_gap_eV": 0.0, "states_at_fermi_level_per_eV_per_atom": 0.42, "unenhanced_sommerfeld_coefficient_mJ_per_K2_per_mol_of_atoms": 1.0, "density_g_per_cm3": 11.23, "volume_Å3_per_atom": 13.13, "magnetic_order": "none", "formation_energy_with_spin_orbit_eV_per_atom": -0.078, "band_gap_with_spin_orbit_eV": 0.0, "states_at_fermi_level_with_spin_orbit_per_eV_per_atom": 0.42, "dimensions_of_bonding": 3, "is_polar": false, "nearest_neighbours_Å": {"Cu–Cu": 2.49, "Pd–Cu": 2.63, "Pt–Cu": 2.65}, "neighbours": {"Pd1 and Pd2": "6 Cu at 2.63 Å and 6 Pd at 2.69 Å [cuboctahedron]", "Pt": "6 Cu at 2.65 Å and 6 Pt at 2.69 Å [cuboctahedron]", "Cu1": "6 Pd at 2.63 Å and 6 Cu at 2.69 Å [cuboctahedron]", "Cu2 and Cu3": "9 Cu at 2.49 to 2.69 Å and 3 Pd at 2.63 Å [cuboctahedron]", "Cu4": "3 Pd at 2.63 Å, 3 Pt at 2.65 Å and 6 Cu at 2.69 Å [cuboctahedron]"}, "lowest_mixture_of_other_formulas": [{"formula": "PdCu", "space_group": "Pm-3m", "share_of_atoms": 0.667, "formation_energy_eV_per_atom": -0.124, "structure_is_from": "the Materials Project"}, {"formula": "PtCu3", "space_group": "Pm-3m", "share_of_atoms": 0.333, "formation_energy_eV_per_atom": -0.158, "structure_is_from": "the Materials Project"}], "energy_above_that_mixture_meV_per_atom": 56}, "structure": {"cell": {"a": 2.689, "c": 25.167}, "sites": [["Pd", "2d", "1/3", "2/3", 0.1696], ["Pd", "2d", "1/3", "2/3", 0.4157], ["Pt", "1a", 0, 0, 0], ["Cu", "1b", 0, 0, 0.5], ["Cu", "2c", 0, 0, 0.254], ["Cu", "2d", "1/3", "2/3", 0.6687], ["Cu", "2d", "1/3", "2/3", 0.9146]], "relaxed_in": "r²SCAN", "before_relaxation": {"source": "a calculated one from the Alexandria database", "space_group": "P-3m1", "cell": {"a": 2.719, "c": 25.552}, "sites": [["Pd", "2d", "1/3", "2/3", 0.1693], ["Pd", "2d", "1/3", "2/3", 0.4157], ["Pt", "1a", 0, 0, 0], ["Cu", "1b", 0, 0, 0.5], ["Cu", "2c", 0, 0, 0.2535], ["Cu", "2d", "1/3", "2/3", 0.6686], ["Cu", "2d", "1/3", "2/3", 0.9149]]}}, "notes_on_the_results": {"notes": ["No lower state came from starting with parallel or opposed spins."]}, "run_times": {"relaxation_and_ground_state": ["The learned potential PET-MAD, first guess at the structure, which DFT may not use (12 atoms): 13 s on 4 vCPUs (AMD EPYC).", "r²SCAN single point, 10 runs (12 atoms): from 19 s (81 k-points, spin-polarised) to 47 s (225 k-points, spin-polarised, light settings) on 4 vCPUs (Intel Xeon), summing to 5.2 min.", "r²SCAN single point, 3 runs (24 atoms, 196 k-points, spin-polarised, light settings): 25 s to 1.7 min each on 16 vCPUs, summing to 2.9 min.", "r²SCAN relaxation, 2 runs (12 atoms): 8 s (392 k-points, 6 steps) and 19 s (648 k-points, 4 steps) on 16 vCPUs.", "r²SCAN single point with band energies (12 atoms, 441 k-points, bands at 170 k-points): 17 s on 16 vCPUs (Intel Xeon).", "r²SCAN single point with density of states (12 atoms, 144 k-points, 1,152-point k-mesh for the density of states): 10 s on 16 vCPUs (Intel Xeon).", "r²SCAN+SOC single point with density of states (12 atoms, 144 k-points, 1,152-point k-mesh for the density of states): 66 s on 16 vCPUs (Intel Xeon).", "Together these used 1.7 vCPU-hours."]}}